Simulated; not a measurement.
{"formula": "Ag2ZnInS4", "space_group": "I-4", "property": "relaxed structure and formation energy", "method": {"name": "r²SCAN", "program": "dft", "known_error": "On compounds other than oxides and halides in our tests, it missed measured formation enthalpies by 0.06 eV per atom and volumes by 1.6% on average. Its competing phases and elements may have used any of our builds. Put on one zero, their energies agreed within 0.13 meV per atom in nine of ten, but about one magnetic run in fifty ended in another state."}, "notes": ["A learned potential took the relaxation's first steps, and DFT finished it. No distortion of lower symmetry was looked for, except any that an order of spins or orbitals brings, so the crystal may be unstable against one.", "The hull is built from a list of measured and predicted phases of these elements, in the same method. Most of those were relaxed by a learned potential and then loosely by DFT, which in a few left the potential's cell as it was.", "In our tests the cohesive energies of 22 transition metals missed by 0.4 eV per atom on average, and a compound carries its elements' errors in proportion.", "The states at the Fermi level are averaged over about 0.1 eV.", "A label such as Ag1 counts that element's sites, in the structure's order.", "Our list of phases has no other structure of this formula, so none was compared."], "values": {"formation_energy_eV_per_atom": -0.486, "energy_above_hull_meV_per_atom": 73, "cohesive_energy_eV_per_atom": 3.16, "band_gap_eV": 0.0, "states_at_fermi_level_per_eV_per_atom": 0.71, "unenhanced_sommerfeld_coefficient_mJ_per_K2_per_mol_of_atoms": 1.67, "density_g_per_cm3": 4.79, "volume_Å3_per_atom": 22.73, "magnetic_order": "none", "dimensions_of_bonding": 3, "is_polar": false, "nearest_neighbours_Å": {"Zn–S": 2.33, "In–S": 2.48, "Ag–S": 2.51}, "neighbours": {"Ag1": "4 S at 2.52 Å [AgS₄ tetrahedron, angles 105 to 118°]", "Ag2": "4 S at 2.51 Å [AgS₄ tetrahedron]", "Zn": "4 S at 2.33 Å [ZnS₄ tetrahedron]", "In": "4 S at 2.48 Å [InS₄ tetrahedron]", "S": "1 Zn at 2.33 Å, 1 In at 2.48 Å and 2 Ag at 2.51 and 2.52 Å"}, "shortest_distances_of_other_pairs_Å": {"Ag–Ag": 3.97, "Ag–Zn": 3.97, "Ag–In": 3.97, "Zn–In": 3.97}, "lowest_mixture_of_other_formulas": [{"formula": "AgInS2", "space_group": "I-42d", "share_of_atoms": 0.5, "formation_energy_eV_per_atom": -0.576, "structure_is_from": "the Materials Project"}, {"formula": "ZnS", "space_group": "F-43m", "share_of_atoms": 0.25, "formation_energy_eV_per_atom": -0.982, "structure_is_from": "the Materials Project"}, {"formula": "AgS2", "space_group": "Pa-3", "share_of_atoms": 0.125, "formation_energy_eV_per_atom": -0.08, "structure_is_by_analogy": true}, {"formula": "Ag2S", "space_group": "Cmcm", "share_of_atoms": 0.125, "formation_energy_eV_per_atom": -0.125, "structure_is_from": "the Materials Project"}], "energy_above_that_mixture_meV_per_atom": 73}, "structure": {"cell": {"a": 5.782, "c": 10.878}, "sites": [["Ag", "2a", 0, 0, 0], ["Ag", "2c", 0, 0.5, 0.25], ["Zn", "2b", 0, 0, 0.5], ["In", "2d", 0, 0.5, 0.75], ["S", "8g", 0.2336, 0.2386, 0.6193]], "relaxed_in": "r²SCAN", "before_relaxation": {"source": "a calculated one from the Alexandria database", "space_group": "I-4", "cell": {"a": 5.797, "c": 11.116}, "sites": [["Ag", "2a", 0, 0, 0], ["Ag", "2c", 0, 0.5, 0.25], ["Zn", "2b", 0, 0, 0.5], ["In", "2d", 0, 0.5, 0.75], ["S", "8g", 0.2348, 0.2389, 0.6195]]}}, "notes_on_the_results": {"notes": ["Through its 4 S, each Ag shares corners with 4 Ag (Ag–S–Ag 104°), 4 Zn and 4 In. Through its 4 S, Zn shares corners with 8 Ag and 4 In. Through its 4 S, In shares corners with 8 Ag and 4 Zn.", "The formation energy is relative to fcc Ag, hcp Zn, tetragonal In and orthorhombic S₈.", "No lower state came from starting with parallel or opposed spins."]}, "run_times": {"relaxation_and_ground_state": ["The learned potential PET-MAD, first guess at the structure, which DFT may not use (8 atoms): 9 s on 4 vCPUs (AMD EPYC).", "r²SCAN single point, 8 runs (8 atoms): from 14 s (6×6×6 k-mesh, light settings) to 36 s (6×6×6 k-mesh, spin-polarised, light settings) on 4 vCPUs (Intel Xeon), summing to 3.4 min.", "r²SCAN single point, 4 runs (16 atoms, spin-polarised, light settings): from 12 s (100 k-points) to 23 s (108 k-points) on 16 vCPUs, summing to 69 s.", "r²SCAN relaxation (8 atoms, 200 k-points, 5 steps): 6 s on 16 vCPUs (AMD EPYC).", "r²SCAN single point with band energies (8 atoms, 245 k-points, bands at 168 k-points): 11 s on 16 vCPUs (AMD EPYC).", "Together these used 37 vCPU-minutes."]}}